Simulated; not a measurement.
{"molecule": "IrCp(CO)(PMe3)", "what": "How carbonyl(cyclopentadienyl)(trimethylphosphine)iridium ionises, takes up an electron and breaks into ions, in the gas", "formula": "C9H14IrOP", "ligands": {"Cp": "cyclopentadienyl", "CO": "carbonyl", "PMe3": "trimethylphosphine"}, "about": "Each species is calculated as one molecule in vacuum, in its lowest form found. Molecules are chosen to fill series, and some have never been made.", "series": ["The ions of MCp(CO)(PMe3), in the gas", "The ions of IrCp(CO)L (L neutral), in the gas", "Ions by the loss of Cp from MCp(CO)(PMe3), in the gas", "Ions by the loss of Cp from IrCp(CO)L (L neutral), in the gas", "Ions by the loss of CO from MCp(CO)(PMe3), in the gas", "Ions by the loss of CO from IrCp(CO)L (L neutral), in the gas", "Ions by the loss of PMe3 from MCp(CO)(PMe3), in the gas", "Ions by the loss of L from IrCp(CO)L (L neutral), in the gas"], "method": {"program": "PySCF 2.15.1, with density fitting. Our own code converges most of its orbitals, by direct minimisation, moves the atoms, and does some of its sums in a faster order.", "structures": "Relaxed in ωB97X-D3(BJ) and def2-TZVP (def2-SVP on C and H past 12 atoms), with core potentials beyond Kr, and with diffuse s and p functions for an anion. Differences of its forces gave the harmonic vibrations. Hirshfeld's charges and spins rest on spherical, spin-restricted Hartree–Fock atoms in their ground configurations, with fractional fillings.", "search": "A neutral's shapes, conformers and spins were searched with the learned potential OrbMol-v2, and then with DFT. Each ion was relaxed in its likely spins, first in def2-SVP, from the neutral's structure, from forms that the potential proposed and, with up to 8 atoms, from stretched and bent ones. It's the lowest form that any start reached, even if its bonds changed. Other isomers weren't searched for, and may lie lower. For IrCp(CO)(PMe3)⁻, a low form with other bonds that the search had passed over was then tried in ωB97M-V. Whatever its spin, such a further form is given only if, with the shared terms, it's over 0.05 eV below the first in ωB97M-V, and below it in another functional too.", "energies": "Differences of single points on those structures, with all electrons and scalar relativity (X2C), in x2c-TZVPPall with diffuse s, p and d functions (on H, x2c-TZVPall with a diffuse s). Each electronic state is the lowest found in ωB97X-D3(BJ), and the other methods start from it. Open shells are unrestricted, and so is a singlet where that was found to lower it. The main method is ωB97M-V, whose VV10 term is added after convergence, and B2GP-PLYP is a double hybrid. Each species has the spin that is lowest in ωB97M-V, unless all three other functionals put another lower. PBE0, and r²SCAN more so, tend to spread a hole or an extra electron too widely, which makes such ions too stable. An anion counts only if it holds its electron, in ωB97M-V and at its own structure, since the energy of one that doesn't depends on the basis.", "shared_terms": "Every method's value includes the same spin–orbit shift, from two-component X2C with Boettger's screening, in a split-valence basis, with 30% exact and 70% non-collinear Slater exchange, whose spin part is scaled where a transition metal's spin would otherwise change. In tests that scaling itself lowered a state by up to 0.14 eV (2% of an ionisation energy), and which states had it isn't recorded. The shift can also miss much of a degenerate level's lowering, which matters most in small radicals of heavy metals. Adiabatic values and thresholds are for 0 K, with the same unscaled zero-point energies. Vertical ones have none. An affinity is positive where the anion lies below the neutral.", "neutrals_whose_search_was_refined_in_PBE0-D3(BJ)_in_dft": ["IrCp(CO)(PMe3)", "Cp", "IrCp(PMe3)", "CO", "IrCp(CO)", "PMe3"]}, "checks_against_measurements": ["On 24 measured vertical ionisation energies of transition metals' compounds (d⁰ and d¹⁰ halides and oxides, metallocenes and two carbonyls), ωB97M-V is off by a mean of 0.22 eV (2.3%), which passes the limit of 5% that was set beforehand, as do its trends. It had no case like this one, so this counts as unchecked.", "On 23 measured adiabatic ionisation energies of transition metals' compounds (small oxides, carbonyls, Cp compounds and three monofluorides), ωB97M-V is off by a mean of 0.22 eV (2.9%), which passes the limit of 5% that was set beforehand, as do its trends. It had no case like this one, so this counts as unchecked.", "On 36 measured adiabatic electron affinities of transition metals' compounds (mostly oxides and carbonyls, with only two halides), ωB97M-V is off by a mean of 0.20 eV (9.8%), which passes the limit of 12% that was set beforehand, as do its trends. It had no case like this one, so this counts as unchecked.", "On 14 measured vertical detachment energies (two thirds of them of metal halides' closed-shell anions), ωB97M-V is off by a mean of 0.13 eV (2.7%), but that is too few to judge. It gave no value for 1 more. Its mean signed error is -2.0%, and its largest is 0.22 eV. Its differences between related molecules are 17% off, and 5 of the 5 that are clearly not zero have the right sign. The other methods' mean errors are PBE0-D3(BJ) 11.1% on 14, r²SCAN-D4 15.0% on 14, B2GP-PLYP-D3(BJ) 5.4% on 14, CCSD(T) 1.2% on 14.", "On 16 measured thresholds of dissociative ionisation (of halomethanes, three hydrides and three carbonyls), ωB97M-V is off by a mean of 0.25 eV (2.1%), which passes the limit of 3% that was set beforehand, as do its trends. It had no case like this one, so this counts as unchecked.", "Vertical affinities and the other thresholds have no check of their own."], "check_of_the_search": "120 of these molecules, of up to 25 atoms, were drawn at random and calculated again from other starts, with twice the search. Of 63 main-group ones, 59 kept their ionisation energies and adiabatic affinity within 0.05 eV (about 0.5% of an ionisation energy), and in 1 a value changed by over 0.2 eV or only one search found the ion. Of 57 with a transition metal, 54 kept their ionisation energies and adiabatic affinity within 0.05 eV (about 0.5% of an ionisation energy), and in none a value changed by over 0.2 eV or only one search found the ion.", "check_in_a_second_code": "Psi4 1.11 repeated ωB97M-V's single points for 56 small molecules drawn at random, from its own first guess and with no search for the electronic state. Of 99 adiabatic ionisation energies and affinities, 88 agree within 0.02 eV (about 0.2% of an ionisation energy, or 1% of an affinity), and 9 differ by over 0.1 eV. In 8 of those Psi4's total energies are the higher, as they would be if it stopped in a higher state. The median difference is 0.3 meV. ", "doubts": ["Some of these results are doubtful; see the notes after them."], "ionisation": {"vertical_ionisation_energy": {"eV": {"ωB97M-V": 6.58, "PBE0-D3(BJ)": 6.51, "r²SCAN-D4": 6.48, "B2GP-PLYP-D3(BJ)": 6.66}, "agreement": "They agree on its sign, and span 0.18 eV (3% of ωB97M-V's).", "of_which_eV": {"spin–orbit": -0.04}}, "adiabatic_ionisation_energy": {"eV": {"ωB97M-V": 6.25, "PBE0-D3(BJ)": 6.24, "r²SCAN-D4": 6.27, "B2GP-PLYP-D3(BJ)": 6.44}, "agreement": "They agree on its sign, and span 0.20 eV (3% of ωB97M-V's).", "of_which_eV": {"zero-point": 0.02, "spin–orbit": -0.04}}, "the_ion's_relaxation_from_the_neutral's_structure_in_ωB97M-V_eV": -0.35, "the_orbital_that_is_emptied_in_ωB97M-V": {"percent_on": {"C 2p": 48, "Ir 5d": 37, "O 2p": 8, "beyond the free atoms' filled and partly filled shells": 5}, "rms_radius_Å": 2.1, "without_that_electron_it_is_a": "doublet"}}, "attachment": {"adiabatic_electron_affinity": {"eV": {"ωB97M-V": -0.53, "PBE0-D3(BJ)": -0.41, "r²SCAN-D4": -0.21, "B2GP-PLYP-D3(BJ)": -0.36}, "agreement": "They agree on its sign, and span 0.32 eV (60% of ωB97M-V's).", "of_which_eV": {"zero-point": 0.13, "spin–orbit": 0.0}}, "anion's_vertical_detachment_energy": {"eV": {"ωB97M-V": 0.76, "PBE0-D3(BJ)": 0.77, "r²SCAN-D4": 0.8, "B2GP-PLYP-D3(BJ)": 0.78}, "agreement": "They agree on its sign, and span 0.04 eV (5% of ωB97M-V's).", "of_which_eV": {"spin–orbit": 0.01}}, "the_extra_electron's_orbital_in_the_relaxed_anion_in_ωB97M-V": {"percent_on": {"Ir 5d": 31, "C 2p": 30, "P 3p": 10, "P 3s": 6, "Ir 6s": 6, "O 2p": 5, "beyond the free atoms' filled and partly filled shells": 8}, "rms_radius_Å": 2.4, "without_that_electron_it_is_a": "singlet"}, "notes": ["At the neutral's structure, IrCp(CO)(PMe3)⁻ isn't bound in these calculations, so no vertical affinity is given.", "In ωB97M-V the anion lies above the neutral and a free electron, so it's at best metastable.", "With its dipole of 3.8 D in ωB97M-V, the neutral may hold an electron very weakly at its own structure, farther out than these bases reach."]}, "breaking": {"a_threshold_is": "The least energy that an electron has to bring, for two parts at rest in their lowest forms. An ion can appear later than that, since no barrier or rate of breaking is calculated, and attachment happens only at the molecule's resonances, which aren't calculated either. A negative threshold means that the step gives out energy. To break a bond into neutrals or an ion pair, an electron usually has to excite the molecule first, which can take several eV more than the energy given. Only the breaks that are listed were calculated, and another, such as one within a ligand or the loss of H2 or HX, may need less.", "breaks": [{"parts": [{"species": "Ir(CO)(PMe3)", "name": "carbonyl(trimethylphosphine)iridium", "spins": {"Ir(CO)(PMe3)": "doublet", "Ir(CO)(PMe3)⁺": "singlet", "Ir(CO)(PMe3)⁻": "singlet"}, "in_ωB97M-V_eV": {"adiabatic ionisation energy": 6.81, "adiabatic electron affinity": 0.58}}, {"species": "Cp", "name": "cyclopentadienyl radical", "spins": {"Cp": "doublet", "Cp⁺": "triplet", "Cp⁻": "singlet"}, "in_ωB97M-V_eV": {"adiabatic ionisation energy": 8.32, "adiabatic electron affinity": 1.78}}], "thresholds": [{"bond dissociation energy at 0 K": "IrCp(CO)(PMe3) → Ir(CO)(PMe3) + Cp", "eV": {"ωB97M-V": 3.95, "PBE0-D3(BJ)": 3.98, "r²SCAN-D4": 3.91, "B2GP-PLYP-D3(BJ)": 4.27}, "agreement": "They agree on its sign, and span 0.36 eV (9% of ωB97M-V's).", "of_which_eV": {"zero-point": -0.21, "spin–orbit": -0.23}}, {"dissociative ionisation": "e⁻ + IrCp(CO)(PMe3) → Ir(CO)(PMe3)⁺ + Cp + 2 e⁻", "eV": {"ωB97M-V": 10.76, "PBE0-D3(BJ)": 10.63, "r²SCAN-D4": 10.53, "B2GP-PLYP-D3(BJ)": 10.94}, "agreement": "They agree on its sign, and span 0.41 eV (4% of ωB97M-V's).", "of_which_eV": {"zero-point": -0.18, "spin–orbit": 0.08}, "dissociation_energy_of_IrCp(CO)(PMe3)⁺_into_these_in_ωB97M-V_eV": 4.51}, {"dissociative ionisation": "e⁻ + IrCp(CO)(PMe3) → Ir(CO)(PMe3) + Cp⁺ + 2 e⁻", "eV": {"ωB97M-V": 12.27, "PBE0-D3(BJ)": 12.22, "r²SCAN-D4": 12.11, "B2GP-PLYP-D3(BJ)": 12.45}, "agreement": "They agree on its sign, and span 0.34 eV (3% of ωB97M-V's).", "of_which_eV": {"zero-point": -0.13, "spin–orbit": -0.23}, "dissociation_energy_of_IrCp(CO)(PMe3)⁺_into_these_in_ωB97M-V_eV": 6.02}, {"dissociative attachment": "e⁻ + IrCp(CO)(PMe3) → Ir(CO)(PMe3)⁻ + Cp", "eV": {"ωB97M-V": 3.38, "PBE0-D3(BJ)": 3.12, "r²SCAN-D4": 2.87, "B2GP-PLYP-D3(BJ)": 3.05}, "agreement": "They agree on its sign, and span 0.51 eV (15% of ωB97M-V's).", "of_which_eV": {"zero-point": -0.25, "spin–orbit": 0.08}, "dissociation_energy_of_IrCp(CO)(PMe3)⁻_into_these_in_ωB97M-V_eV": 2.85}, {"dissociative attachment": "e⁻ + IrCp(CO)(PMe3) → Ir(CO)(PMe3) + Cp⁻", "eV": {"ωB97M-V": 2.17, "PBE0-D3(BJ)": 2.25, "r²SCAN-D4": 2.22, "B2GP-PLYP-D3(BJ)": 2.43}, "agreement": "They agree on its sign, and span 0.26 eV (12% of ωB97M-V's).", "of_which_eV": {"zero-point": -0.21, "spin–orbit": -0.23}, "dissociation_energy_of_IrCp(CO)(PMe3)⁻_into_these_in_ωB97M-V_eV": 1.64}, {"ion pair": "e⁻ + IrCp(CO)(PMe3) → Ir(CO)(PMe3)⁺ + Cp⁻ + e⁻", "eV": {"ωB97M-V": 8.98, "PBE0-D3(BJ)": 8.89, "r²SCAN-D4": 8.85, "B2GP-PLYP-D3(BJ)": 9.11}, "agreement": "They agree on its sign, and span 0.26 eV (3% of ωB97M-V's).", "of_which_eV": {"zero-point": -0.18, "spin–orbit": 0.08}}]}, {"parts": [{"species": "IrCp(PMe3)", "name": "(cyclopentadienyl)(trimethylphosphine)iridium", "spins": {"IrCp(PMe3)": "triplet", "IrCp(PMe3)⁺": "doublet", "IrCp(PMe3)⁻": "doublet"}, "in_ωB97M-V_eV": {"adiabatic ionisation energy": 5.75, "adiabatic electron affinity": 0.66}}, {"species": "CO", "name": "carbon monoxide", "spins": {"CO": "singlet", "CO⁺": "doublet"}, "in_ωB97M-V_eV": {"adiabatic ionisation energy": 14.21}, "notes": ["No form of CO⁻ was found that holds its electron and lies less than 1 eV above CO, in ωB97X-D3(BJ) and without zero-point energy."]}], "thresholds": [{"bond dissociation energy at 0 K": "IrCp(CO)(PMe3) → IrCp(PMe3) + CO", "eV": {"ωB97M-V": 2.98, "PBE0-D3(BJ)": 3.31, "r²SCAN-D4": 3.36, "B2GP-PLYP-D3(BJ)": 3.49}, "agreement": "They agree on its sign, and span 0.51 eV (17% of ωB97M-V's).", "of_which_eV": {"zero-point": -0.13, "spin–orbit": -0.06}}, {"dissociative ionisation": "e⁻ + IrCp(CO)(PMe3) → IrCp(PMe3)⁺ + CO + 2 e⁻", "eV": {"ωB97M-V": 8.73, "PBE0-D3(BJ)": 9.03, "r²SCAN-D4": 9.2, "B2GP-PLYP-D3(BJ)": 9.21}, "agreement": "They agree on its sign, and span 0.48 eV (5% of ωB97M-V's).", "of_which_eV": {"zero-point": -0.11, "spin–orbit": -0.09}, "dissociation_energy_of_IrCp(CO)(PMe3)⁺_into_these_in_ωB97M-V_eV": 2.48}, {"dissociative ionisation": "e⁻ + IrCp(CO)(PMe3) → IrCp(PMe3) + CO⁺ + 2 e⁻", "eV": {"ωB97M-V": 17.2, "PBE0-D3(BJ)": 17.29, "r²SCAN-D4": 17.2, "B2GP-PLYP-D3(BJ)": 17.52}, "agreement": "They agree on its sign, and span 0.32 eV (2% of ωB97M-V's).", "of_which_eV": {"zero-point": -0.13, "spin–orbit": -0.06}, "dissociation_energy_of_IrCp(CO)(PMe3)⁺_into_these_in_ωB97M-V_eV": 10.94}, {"dissociative attachment": "e⁻ + IrCp(CO)(PMe3) → IrCp(PMe3)⁻ + CO", "eV": {"ωB97M-V": 2.32, "PBE0-D3(BJ)": 2.66, "r²SCAN-D4": 2.64, "B2GP-PLYP-D3(BJ)": 2.55}, "agreement": "They agree on its sign, and span 0.34 eV (15% of ωB97M-V's).", "of_which_eV": {"zero-point": -0.22, "spin–orbit": -0.04}, "dissociation_energy_of_IrCp(CO)(PMe3)⁻_into_these_in_ωB97M-V_eV": 1.8}, {"ion pair": "e⁻ + IrCp(CO)(PMe3) → IrCp(PMe3)⁻ + CO⁺ + e⁻", "eV": {"ωB97M-V": 16.54, "PBE0-D3(BJ)": 16.64, "r²SCAN-D4": 16.47, "B2GP-PLYP-D3(BJ)": 16.57}, "agreement": "They agree on its sign, and span 0.17 eV (1% of ωB97M-V's).", "of_which_eV": {"zero-point": -0.22, "spin–orbit": -0.04}}]}, {"parts": [{"species": "IrCp(CO)", "name": "carbonyl(cyclopentadienyl)iridium", "spins": {"IrCp(CO)": "triplet", "IrCp(CO)⁺": "doublet", "IrCp(CO)⁻": "doublet"}, "in_ωB97M-V_eV": {"adiabatic ionisation energy": 6.87, "adiabatic electron affinity": 1.53}}, {"species": "PMe3", "name": "trimethylphosphine", "spins": {"PMe3": "singlet", "PMe3⁺": "doublet"}, "in_ωB97M-V_eV": {"adiabatic ionisation energy": 7.79}, "notes": ["No form of PMe3⁻ was found that holds its electron and lies less than 1 eV above PMe3, in ωB97X-D3(BJ) and without zero-point energy."]}], "thresholds": [{"bond dissociation energy at 0 K": "IrCp(CO)(PMe3) → IrCp(CO) + PMe3", "eV": {"ωB97M-V": 3.09, "PBE0-D3(BJ)": 3.19, "r²SCAN-D4": 3.11, "B2GP-PLYP-D3(BJ)": 3.53}, "agreement": "They agree on its sign, and span 0.44 eV (14% of ωB97M-V's).", "of_which_eV": {"zero-point": -0.09, "spin–orbit": -0.06}}, {"dissociative ionisation": "e⁻ + IrCp(CO)(PMe3) → IrCp(CO)⁺ + PMe3 + 2 e⁻", "eV": {"ωB97M-V": 9.96, "PBE0-D3(BJ)": 10.13, "r²SCAN-D4": 10.19, "B2GP-PLYP-D3(BJ)": 10.42}, "agreement": "They agree on its sign, and span 0.46 eV (5% of ωB97M-V's).", "of_which_eV": {"zero-point": -0.08, "spin–orbit": -0.06}, "dissociation_energy_of_IrCp(CO)(PMe3)⁺_into_these_in_ωB97M-V_eV": 3.71}, {"dissociative ionisation": "e⁻ + IrCp(CO)(PMe3) → IrCp(CO) + PMe3⁺ + 2 e⁻", "eV": {"ωB97M-V": 10.88, "PBE0-D3(BJ)": 10.77, "r²SCAN-D4": 10.62, "B2GP-PLYP-D3(BJ)": 11.21}, "agreement": "They agree on its sign, and span 0.59 eV (5% of ωB97M-V's).", "of_which_eV": {"zero-point": -0.11, "spin–orbit": -0.06}, "dissociation_energy_of_IrCp(CO)(PMe3)⁺_into_these_in_ωB97M-V_eV": 4.63}, {"dissociative attachment": "e⁻ + IrCp(CO)(PMe3) → IrCp(CO)⁻ + PMe3", "eV": {"ωB97M-V": 1.55, "PBE0-D3(BJ)": 1.63, "r²SCAN-D4": 1.5, "B2GP-PLYP-D3(BJ)": 1.72}, "agreement": "They agree on its sign, and span 0.22 eV (14% of ωB97M-V's).", "of_which_eV": {"zero-point": -0.15, "spin–orbit": -0.03}, "dissociation_energy_of_IrCp(CO)(PMe3)⁻_into_these_in_ωB97M-V_eV": 1.03}, {"ion pair": "e⁻ + IrCp(CO)(PMe3) → IrCp(CO)⁻ + PMe3⁺ + e⁻", "eV": {"ωB97M-V": 9.35, "PBE0-D3(BJ)": 9.21, "r²SCAN-D4": 9.01, "B2GP-PLYP-D3(BJ)": 9.4}, "agreement": "They agree on its sign, and span 0.39 eV (4% of ωB97M-V's).", "of_which_eV": {"zero-point": -0.17, "spin–orbit": -0.03}}]}], "notes": ["In ωB97M-V the lowest dissociative ionisation here is e⁻ + IrCp(CO)(PMe3) → IrCp(PMe3)⁺ + CO + 2 e⁻, at 8.73 eV. It's the lowest in the other methods too.", "In ωB97M-V the lowest dissociative attachment here is e⁻ + IrCp(CO)(PMe3) → IrCp(CO)⁻ + PMe3, at 1.55 eV. It's the lowest in the other methods too."]}, "structures": [{"species": "IrCp(CO)(PMe3)", "spin": "singlet", "in_ωB97X-D3(BJ)": {"parts": [{"part": "Ir", "count": 1, "Hirshfeld_charge_e": -0.06}, {"part": "Cp", "count": 1, "distances_Å": {"Ir–C": [2.252, 2.258, 2.292, 2.297, 2.299]}, "Hirshfeld_charge_e": -0.05}, {"part": "CO", "count": 1, "distances_Å": {"Ir–C": 1.827}, "Hirshfeld_charge_e": -0.14}, {"part": "PMe3", "count": 1, "distances_Å": {"Ir–P": 2.217}, "Hirshfeld_charge_e": 0.25}], "angles_degrees": {"C–Ir–Cp": [141], "C–Ir–P": [88], "Cp–Ir–P": [131]}, "zero_point_energy_eV": 5.71, "atoms_Å": "Ir 0.000 0.000 0.000; C 0.242 0.610 2.204; C -0.825 1.347 1.604; C -1.876 0.429 1.245; C -1.437 -0.879 1.563; C -0.110 -0.770 2.120; H 1.159 1.020 2.624; H -0.870 2.431 1.501; H -2.835 0.696 0.804; H -1.999 -1.801 1.420; H 0.488 -1.600 2.494; C 0.237 0.971 -1.530; O 0.400 1.573 -2.509; C 0.365 -3.308 -0.639; P 1.094 -1.670 -0.965; C 1.266 -1.670 -2.773; C 2.815 -1.908 -0.415; H 0.300 -3.464 0.448; H 0.966 -4.115 -1.085; H -0.654 -3.333 -1.052; H 0.269 -1.631 -3.232; H 1.797 -2.572 -3.113; H 1.824 -0.778 -3.091; H 3.279 -2.789 -0.884; H 3.392 -1.006 -0.666; H 2.827 -2.024 0.679"}}, {"species": "IrCp(CO)(PMe3)⁺", "spin": "doublet", "⟨S²⟩_in_ωB97M-V": 0.75, "starts_relaxed": {"by the learned potential": 32, "by DFT": 3}, "in_ωB97X-D3(BJ)": {"parts": [{"part": "Ir", "count": 1, "Hirshfeld_charge_e": 0.12, "Hirshfeld_spin": 0.58}, {"part": "Cp", "count": 1, "distances_Å": {"Ir–C": [2.21, 2.229, 2.237, 2.241, 2.261]}, "Hirshfeld_charge_e": 0.31, "Hirshfeld_spin": 0.25}, {"part": "CO", "count": 1, "distances_Å": {"Ir–C": 1.891}, "Hirshfeld_charge_e": 0.07, "Hirshfeld_spin": 0.1}, {"part": "PMe3", "count": 1, "distances_Å": {"Ir–P": 2.295}, "Hirshfeld_charge_e": 0.5, "Hirshfeld_spin": 0.07}], "angles_degrees": {"C–Ir–Cp": [133], "C–Ir–P": [93], "Cp–Ir–P": [131]}, "zero_point_energy_eV": 5.732, "atoms_Å": "Ir 0.000 0.000 0.000; C -0.045 0.515 2.201; C -1.010 1.307 1.514; C -1.986 0.420 0.940; C -1.604 -0.918 1.246; C -0.377 -0.863 2.000; H 0.825 0.892 2.741; H -1.030 2.396 1.470; H -2.867 0.719 0.372; H -2.149 -1.818 0.965; H 0.152 -1.713 2.429; C -0.005 1.034 -1.583; O -0.047 1.661 -2.532; C 0.193 -3.370 -0.615; P 0.970 -1.797 -1.048; C 0.959 -1.759 -2.854; C 2.712 -1.983 -0.594; H 0.226 -3.524 0.472; H 0.721 -4.199 -1.110; H -0.856 -3.366 -0.945; H -0.077 -1.694 -3.219; H 1.428 -2.669 -3.256; H 1.516 -0.882 -3.214; H 3.146 -2.861 -1.095; H 3.271 -1.084 -0.891; H 2.800 -2.105 0.495"}}, {"species": "IrCp(CO)(PMe3)⁻", "spin": "doublet", "⟨S²⟩_in_ωB97M-V": 0.76, "starts_relaxed": {"by the learned potential": 28, "by DFT": 3}, "in_ωB97X-D3(BJ)": {"parts": [{"part": "Ir", "count": 1, "Hirshfeld_charge_e": -0.1, "Hirshfeld_spin": 0.47}, {"part": "Cp", "count": 1, "distances_Å": {"Ir–C": [2.273, 2.527, 2.53, 2.946, 2.947]}, "Hirshfeld_charge_e": -0.56, "Hirshfeld_spin": 0.21}, {"part": "CO", "count": 1, "distances_Å": {"Ir–C": 1.824}, "Hirshfeld_charge_e": -0.34, "Hirshfeld_spin": 0.19}, {"part": "PMe3", "count": 1, "distances_Å": {"Ir–P": 2.177}, "Hirshfeld_charge_e": 0.0, "Hirshfeld_spin": 0.13}], "angles_degrees": {"C–Ir–Cp": [138], "C–Ir–P": [96], "Cp–Ir–P": [126]}, "zero_point_energy_eV": 5.577, "atoms_Å": "Ir 0.000 0.000 0.000; C 0.390 0.577 2.432; C -0.701 1.490 2.444; C -1.880 0.784 2.127; C -1.547 -0.582 1.912; C -0.136 -0.730 2.148; H 1.424 0.805 2.697; H -0.619 2.572 2.573; H -2.867 1.226 1.969; H -2.248 -1.393 1.712; H 0.386 -1.675 2.311; C -0.092 0.874 -1.598; O -0.035 1.279 -2.706; C 0.486 -3.382 -0.567; P 1.185 -1.683 -0.709; C 1.645 -1.681 -2.479; C 2.837 -1.989 0.047; H 0.259 -3.584 0.491; H 1.169 -4.162 -0.949; H -0.461 -3.415 -1.125; H 0.727 -1.648 -3.084; H 2.243 -2.567 -2.754; H 2.214 -0.765 -2.697; H 3.349 -2.870 -0.380; H 3.458 -1.093 -0.103; H 2.710 -2.131 1.131"}}], "notes_on_the_results": {"doubts": ["ωB97M-V lies 0.33 eV outside the other functionals' range for IrCp(CO)(PMe3) → IrCp(PMe3) + CO, so the main value is unsure. In smaller compounds of transition metals where it did so, CCSD(T) usually lay towards the others.", "The singlet of IrCp(CO) lies too close to its triplet to be sure of its spin."]}, "run_times": ["ωB97X-D3(BJ) relaxations of a neutral species, with its vibrations, and its single points in four functionals and with spin–orbit coupling, and its ions at that structure, its Hartree–Fock orbitals and its dipole in small fields, in PySCF, 2 runs (24 to 26 atoms): 2,687 to 3,639 s each on 16 vCPUs (AMD EPYC).", "search over the ions' shapes, conformers and spins, with the learned potential OrbMol-v2, 6 runs (10 to 26 atoms): 28 to 230 s each on 4 vCPUs (AMD EPYC, Intel Xeon).", "ωB97X-D3(BJ) relaxations of a cation, with its vibrations, and its single points in four functionals and with spin–orbit coupling, in PySCF, 2 runs (24 to 26 atoms): 1,724 to 5,202 s each on 16 vCPUs (AMD EPYC).", "ωB97X-D3(BJ) relaxations of an anion, with its vibrations, and its single points in four functionals and with spin–orbit coupling, in PySCF, 3 runs (24 to 26 atoms): 1,509 to 4,971 s each on 16 vCPUs (AMD EPYC).", "search over shapes, conformers and spins, with the learned potential OrbMol-v2 (16 atoms): 31 s on 4 vCPUs (AMD EPYC).", "ωB97X-D3(BJ) relaxations of a neutral species, with its vibrations, and its single points in four functionals and with spin–orbit coupling, and its ions at that structure, its Hartree–Fock orbitals and its dipole in small fields, in PySCF, 2 runs (13 to 16 atoms): 1,943 to 2,103 s each on 8 vCPUs (AMD EPYC, Intel Xeon).", "ωB97X-D3(BJ) relaxations of a cation, with its vibrations, and its single points in four functionals and with spin–orbit coupling, in PySCF, 2 runs (13 to 16 atoms): 824 to 935 s each on 8 vCPUs (AMD EPYC).", "ωB97X-D3(BJ) relaxations of an anion, with its vibrations, and its single points in four functionals and with spin–orbit coupling, in PySCF, 2 runs (13 to 16 atoms): 1,100 to 1,536 s each on 8 vCPUs (Intel Xeon).", "ωB97X-D3(BJ) relaxations of a neutral species, with its vibrations, and its single points in four functionals and with spin–orbit coupling, and its ions at that structure, its Hartree–Fock orbitals and its dipole in small fields, in PySCF, 3 runs (2 to 13 atoms): 21 to 519 s each on 4 vCPUs (AMD EPYC).", "ωB97X-D3(BJ) relaxations of a cation, with its vibrations, and its single points in four functionals and with spin–orbit coupling, in PySCF, 3 runs (2 to 13 atoms): 26 to 537 s each on 4 vCPUs (AMD EPYC).", "ωB97X-D3(BJ) relaxations of an anion, with its vibrations, and its single points in four functionals and with spin–orbit coupling, in PySCF (10 atoms): 441 s on 4 vCPUs (AMD EPYC).", "ωB97X-D3(BJ) relaxations of an anion, in PySCF, 2 runs (2 to 13 atoms): 14 to 48 s each on 4 vCPUs (AMD EPYC)."]}